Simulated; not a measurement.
{"formula": "EuPd2Si2", "space_group": "I4/mmm", "property": "surface energy and work function", "of": {"face": "(1 0 3)", "termination": "Pd, with Si at 0.30 Å beneath it as cut"}, "method": {"name": "r²SCAN on a slab", "program": "dft", "known_error": "In our r²SCAN tests on four faces of Fe and Ni, work functions were 0.25 to 1.0 eV too low, and Fe's mean surface energy matched measurement; other magnets' are untested."}, "notes": ["The slab was started in the crystal's magnetic order, and no other was tried at the face.", "The surface stress is rough: in our test on one face of a metal, it went from 0.8 to 1.9 N/m with the mesh and the thickness.", "The moments are sizes, for each element's outermost atoms, however deep those lie. Each is within a sphere whose radius is about 0.4 of its atom's shortest bond, so a change in that bond at the face changes the value by that alone.", "The slab is bare and stoichiometric. A learned potential (PET-OMat) chose its cut and starting positions, from which r²SCAN relaxed it. A reconstruction may have been missed, and no other thickness was tried.", "The remaining notes are on the crystal's structure and ground state.", "r²SCAN puts Eu's filled 4f levels too high, which narrows the gap of a compound of divalent Eu or closes it, and its volume can be 5% too small. It also binds trivalent Eu too weakly, by about 0.6 eV for each Eu atom beyond its usual error, in our test against measurement.", "r²SCAN can choose the wrong magnetic order in a metal."], "caution": "The crystal's structure or ground state is in some doubt; see the notes after the results.", "structure": {"cell": {"a": 4.231, "c": 9.941}, "sites": [["Eu", "2a", 0, 0, 0], ["Pd", "4d", 0, 0.5, 0.25], ["Si", "4e", 0, 0, 0.3781]], "relaxed_in": "r²SCAN", "starting_structure": "a calculated one from the Materials Project", "slab": {"atoms": 40, "thickness_A": 10.4, "surface_cell": {"a": 8.34, "b": 8.46, "gamma": 104.8}}}, "values": {"surface_energy_J_per_m2": 1.13, "work_function_eV": 3.62, "tensile_surface_stress_averaged_over_directions_N_per_m": 0.0, "outer_atoms_move_out_from_slab_middle_A": {"Pd": -0.27}, "moment_within_spheres_of_topmost_atoms_μB": {"Eu": 6.82}, "their_moment_within_spheres_in_the_crystal_μB": {"Eu": 6.72}}, "ground_state": {"method": "r²SCAN", "program": "dft", "energy_above_hull_meV_per_atom": 0, "magnetic_order": "antiferromagnetic"}, "notes_on_the_results": {"notes": ["The cut breaks 17.6 Eu–Pd (3.26 Å), 11.7 Eu–Si (3.22 to 3.23 Å), 5.9 Pd–Pd (2.99 Å), 5.9 Pd–Si (2.47 Å) and 2.9 Si–Si (2.42 Å) bonds per nm², for the two new faces together.", "The remaining notes are on the crystal's structure and ground state.", "Learned potentials relaxed some other structures of this formula and put them higher, and DFT didn't calculate them, so one may still be lower."]}, "run_times": {"this_property": ["The learned potential PET-OMat, first guess at the structure, which DFT may not use (10 atoms): 11 s on 4 vCPUs (Intel Xeon).", "The learned potential PET-OMat, screening and relaxations of candidate slabs, 4 runs: from 65 s (at most 96 atoms, 1 face) to 3.9 min (at most 96 atoms, 12 faces) on 16 vCPUs (AMD EPYC), summing to 7.9 min.", "r²SCAN relaxation in a fixed cell, 5 runs (spin-polarised, cell with vacuum): from 1.8 min (30 atoms, 35 k-points, 4 steps) to 6.2 min (60 atoms, 25 k-points, 4 steps) on 16 vCPUs, summing to 17 min.", "r²SCAN single point, 9 runs (spin-polarised): from 37 s (10 atoms, 1,400 k-points) to 6.9 min (60 atoms, 49 k-points, cell with vacuum) on 16 vCPUs, summing to 29 min.", "Together these used 14 vCPU-hours.", "These runs were for 5 cuts of its faces together."]}}